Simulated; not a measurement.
{"formula": "MgScGaO4", "space_group": "Imma", "property": "point defect", "of": {"defect": "Zn on Sc's site"}, "method": {"name": "r²SCAN supercell at one k-point, searched from several starting structures in PBEsol, corrected for its size, and set against HSE06's band edges", "program": "VASP 6.6.1, with our DFT code for the band edges and the permittivity, and pydefect 0.10.1 for the correction", "known_error": "Twenty-four acceptors' levels were 0.26 eV from measured ones on average, and mostly too deep, and localised holes were up to 0.8 eV too deep; formation energies were 0.5 eV off for Schottky and Frenkel pairs, nearly all in halides, and a like calculation of neutral oxygen vacancies was 0.8 eV off."}, "notes": ["Charges from +1 to −1 were calculated, in a supercell of 84 atoms whose images lie 10.3 Å apart. There, at one mean-value k-point, away from Γ, VASP relaxed nine defect structures with PBEsol, and then, with r²SCAN, the best at each charge that the defect held. A relaxation stops, often at its first step in the second functional, once it is predicted to gain under 4 meV more in the first or 8 meV in the second, and that gain is counted. One that runs out of steps may have up to 50 meV left. The size correction (after Kumagai and Oba) uses a static permittivity of 11.2 to 12.2 by axis.", "The remaining notes are on the crystal's structure and ground state.", "The gap in r²SCAN is typically 20 to 30% too narrow, by our tests."], "caution": "Some of these results are doubtful; see the notes after them.", "structure": {"cell": {"a": 5.943, "b": 6.068, "c": 8.454}, "sites": [["Mg", "4c", 0.25, 0.25, 0.25], ["Sc", "4a", 0, 0, 0], ["Ga", "4e", 0, 0.25, 0.6293], ["O", "8h", 0, 0.007, 0.2468], ["O", "8i", 0.2435, 0.25, 0.0031]], "relaxed_in": "r²SCAN", "starting_structure": "a calculated one from the Alexandria database"}, "values": {"host_band_gap_eV": 4.78, "stable_charges": [0, -1], "further_charges_may_be_stable": true, "transition_levels": [{"charges": "0/-1", "above_valence_band_eV": 1.53, "below_conduction_band_eV": 3.25, "kind": "hole localised at the defect"}], "formation_energy_with_fermi_level_at_valence_band_top_eV": {"0": 1.16, "-1": 2.69}, "formation_energy_with_fermi_level_in_mid_gap_eV": 0.31, "growth_for_these_energies": {"favours_the_defect": "most", "chemical_potentials_from_elements_at_0_K_eV": {"Zn": -2.18, "Sc": -7.99}, "in_equilibrium_with": ["the phases into which the crystal would decompose, in its place", "O₂ gas at 1000 K and 1 bar", "solid MgO from the Materials Project", "solid Sc₂O₃ from the Materials Project", "solid MgGa₂O₄ from OQMD", "solid ZnGa₂O₄ from the Materials Project"]}, "unpaired_electrons": {"0": 1, "-1": 0}}, "ground_state": {"method": "r²SCAN", "program": "our DFT code", "energy_above_hull_meV_per_atom": 36, "magnetic_order": "none"}, "notes_on_the_results": {"notes": ["Aligned by the mean electrostatic potential, HSE06's valence-band top lies 0.77 eV below r²SCAN's, and its conduction-band bottom 0.38 eV above r²SCAN's, whose gap is 3.63 eV with the supercell's settings. Unless it is said below, a deep level stays put while those edges move, so its depth changes by that edge's shift.", "At the level (0/−1) the hole is localised on and around one Zn (one with 6 O neighbours). Its energy is taken from the orbital that it empties, in the distorted cell with that orbital filled, since r²SCAN would spread it out, and moves with the valence-band top from r²SCAN to HSE06. In our tests holes that spread this far over their neighbours came out 0.2 to 0.3 eV too deep in a cell of the usual size. It isn't known whether the defect can turn positive, since no starting structure put a second hole into the first one's distortion.", "At a charge of −1, it has 6 O at 2.09 to 2.13 Å, where Sc had 6 O at 2.09 Å. At a charge of 0 the defect has the localised hole. 32% of its orbital is on one Zn, with 40% in all on two O nearby. The Zn's 6 bonds to O, of 2.09 to 2.13 Å, shorten by between 0.05 and 0.09 Å.", "These energies put the crystal 36 meV per atom above its competing phases of other formulas, so it is taken as level with them, which narrows the chemical potentials' range or fixes them.", "The following capture's numbers are only for information, and aren't settled, since the carrier is loosely trapped, and in GaN such a one's emission came out 0.8 eV too low. At a charge of 0 the defect can capture an electron from the conduction-band bottom, which frees 3.25 eV. The atoms then move, by 1.0 amu^½ Å in mass-weighted distance, and give 0.75 eV to phonons, so the emission peaks at 2.50 eV. Of that relaxation, 0.36 eV is the correction for the cell's size, mostly for the ions' polarisation beyond it. The motion and its forces are only those within the cell. By the forces that set off that motion, the phonons' mean energy is 71 meV, and so the Huang–Rhys factor is 10. That makes the band 0.54 eV wide at half its height in the cold, and 0.58 eV at 300 K. The two states' parabolas cross 2.1 eV up, which is the classical barrier to capture without light. Any error in HSE06's gap passes into these energies.", "By this method a hole also traps itself in the perfect crystal, by 0.59 eV, so no more than the rest of its depth binds it to the defect.", "O₂ is taken as no richer than at 1000 K and 1 bar, and all else is at 0 K. With the Fermi level less than 2.08 eV below the conduction-band bottom its energy is below zero, so it would form until it had pushed the Fermi level back.", "Only the nearest neighbours are listed, so longer bonds may be left out. HSE06 often makes so wide a gap too narrow, by a few tenths of an eV or, in the widest, by over 2 eV, so levels may lie further from one edge or both than is given, and one just inside the true gap may be missed. The edges' error also passes into the formation energies of charged states, and of those with a shallow or localised carrier."]}, "run_times": {"this_property": ["Our DFT code, r²SCAN single point (14 atoms, 4×4×4 k-mesh): 8 s on 4 vCPUs (Intel Xeon).", "Our DFT code, HSE06 single point with band energies (14 atoms, 45 k-points, bands at 2 k-points): 18 s on 16 vCPUs (AMD EPYC).", "Our DFT code, r²SCAN single point with band energies (14 atoms, 5×5×5 k-mesh, bands at 4 k-points): 10 s on 4 vCPUs (Intel Xeon).", "Our DFT code, r²SCAN DFPT Γ-point phonons, permittivity and Born charges with their ground state (14 atoms, 4×4×4 k-mesh, further k-points of its own for the field's response): 21 s on 16 vCPUs (AMD EPYC).", "pydefect, finite-size charge corrections, 16 runs: 1 to 2 s each on 4 vCPUs (AMD EPYC), summing to 27 s.", "Its runs, timed or not, include those on the perfect crystal, and any on an element, but not those behind its hull of competing phases."]}}